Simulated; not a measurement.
{"material": "amorphous Hf₅₉Ge₂₂Ta₁₉ oxide", "family": "optical oxide films and glasses", "design": {"base": "Hf", "second": "Ta", "second_percent": 19, "third": "Ge", "third_percent": 22, "fourth": null, "fourth_percent": 0}, "nominal_atomic_percent": {"Ge": 7.11, "Hf": 19.06, "O": 67.69, "Ta": 6.14}, "method": "One cell of this glass, which learned potentials quenched from the melt and DFT then relaxed. One cell's values scatter about the glass's. Springs kept the hot anions from pairing. So fast a quench leaves more disorder than a real glass has, and the composition may really crystallise or unmix. VASP then calculated the cells in r²SCAN+rVV10 at one k-point, without spin. A cell counts as relaxed if no force is over 0.15 eV/Å. A learned potential proposes how the ions follow a strain or a field, and directions in which it slides are pinned. That can leave one cell's modulus a fifth too high. The moduli are Voigt's averages, an upper bound. Neighbours are counted within 1.32 times the cation's usual distance to its three nearest anions, and their means are over the cations. The mean bond length averages each kind of bond's median. The formation energy is from the elements' crystals and molecules, whose runs had their own cutoff and k-meshes, with no correction. The electrons' responses are plain r²SCAN's. The spectrum is of independent electrons on a finer mesh, with the empty bands raised by HSE06's shift. Tauc's line is fitted where α is 30,000 to 200,000 per cm, and no gap is given where it ends well below the cells' lowest transitions. The index is at 633 nm, from ε∞ in a finite field, with that spectrum's dispersion.", "check_against_measurements": {"summary": "Against measurements on dense films and bulk glasses of oxides and oxynitrides, this method's mean error, and its root-mean-square error in a change, were: density 1% low and 5% (45 cases); Young's modulus 18% low and 21% (29 cases); index 1% high and 3% (34 cases); dielectric constant κ 3% low and 37% (76 cases); Tauc gap 13% low and 23% (31 cases, and 1 with no value). Over amorphous materials of all sorts, they were 1% high and 2% for 50 bond lengths, and 1% high and 13% for 53 coordination numbers. No formation energy or thermal conductivity was compared.", "properties": {"density": {"bar": "met", "least_change_taken_as_resolved": "12%"}, "Young's modulus": {"bar": "missed, with an error in a change of 21% (23% among films), against a bar of 11% and 64% for predicting no change", "least_change_taken_as_resolved": "26%"}, "refractive index": {"bar": "missed, with an error in a change of 4.1% among films, against a bar of 3.5% and 19% for predicting no change", "least_change_taken_as_resolved": "7%"}, "dielectric constant κ": {"bar": "missed, with an error in a change of 37% (45% among films), against a bar of 15% and 90% for predicting no change", "least_change_taken_as_resolved": "57%"}, "Tauc gap": {"bar": "missed, with an error in a change of 23%, against a bar of 9% and 39% for predicting no change", "least_change_taken_as_resolved": "26%"}, "mean bond length": {"bar": "missed, with an error in a change of 2.7% among films, against a bar of 2% and 22% for predicting no change", "least_change_taken_as_resolved": "4%"}, "mean coordination number": {"bar": "missed, with an error in a change of 13% (15% among films), against a bar of 10% and 69% for predicting no change", "least_change_taken_as_resolved": "17%"}}}, "atoms_in_the_cell": {"Ge": 7, "Hf": 19, "O": 67, "Ta": 6}, "density_g_per_cm3": 7.995, "youngs_modulus_gpa": 103.534, "mean_coordination": 5.625, "mean_bond_length_angstrom": 2.009, "formation_energy_ev_per_atom": -3.146, "static_dielectric_constant": 16.93, "refractive_index": 2.035, "tauc_gap_ev": 4.845, "bulk_modulus_gpa": 96.459, "shear_modulus_gpa": 39.185, "electronic_dielectric_constant": 4.016, "hse06_gap_between_levels_at_gamma_ev": 4.808, "failures": [], "structure_from_the_learned_potential": {"cubic_cell_side_angstrom": 10.808, "positions_angstrom": {"Ge": [[0.346, 3.778, 1.28], [8.072, 3.966, 1.024], [2.754, 5.663, 6.742], [5.528, 1.912, 0.862], [4.104, 10.151, 2.344], [7.416, 6.905, 0.291], [10.415, 6.349, 4.69]], "Hf": [[2.353, 2.236, 2.751], [7.37, 0.892, 3.756], [8.823, 0.753, 0.478], [2.5, 3.055, 8.323], [0.643, 0.755, 8.94], [9.839, 9.509, 3.543], [3.681, 10.583, 9.922], [6.657, 9.51, 8.842], [0.808, 6.232, 9.496], [4.597, 2.93, 5.494], [1.513, 8.728, 7.528], [4.937, 10.573, 6.218], [4.375, 7.155, 9.358], [7.286, 4.814, 4.14], [1.707, 0.448, 5.543], [8.913, 0.039, 6.89], [9.892, 2.933, 4.713], [6.333, 8.494, 3.411], [9.467, 3.404, 8.508]], "O": [[10.064, 7.492, 3.445], [6.028, 1.424, 5.224], [2.888, 9.465, 0.826], [1.959, 9.983, 9.091], [5.683, 10.538, 3.266], [5.426, 8.669, 5.45], [1.7, 4.334, 2.319], [7.871, 9.622, 4.27], [4.684, 10.425, 8.185], [5.784, 6.204, 10.707], [7.385, 3.592, 8.275], [3.771, 6.13, 5.117], [10.686, 7.807, 8.544], [9.243, 5.018, 4.54], [7.788, 7.652, 9.559], [1.75, 7.05, 6.478], [9.135, 0.993, 5.13], [6.262, 3.594, 0.098], [0.543, 2.837, 9.032], [6.888, 4.604, 2.222], [4.147, 2.956, 1.369], [0.993, 2.156, 1.3], [4.468, 8.48, 2.645], [0.133, 10.322, 7.278], [5.048, 8.874, 10.113], [1.045, 5.334, 4.655], [6.988, 1.7, 1.784], [0.665, 7.408, 0.315], [1.881, 5.036, 8.259], [4.366, 5.981, 7.535], [4.242, 3.971, 9.493], [9.599, 3.723, 2.142], [10.488, 0.194, 10.537], [4.689, 2.373, 7.506], [3.612, 1.121, 5.328], [7.601, 10.418, 10.325], [2.848, 9.748, 6.322], [2.785, 0.271, 3.055], [9.743, 5.488, 8.559], [5.887, 4.505, 5.527], [6.882, 0.001, 7.205], [4.558, 0.399, 0.987], [2.995, 3.916, 6.438], [0.935, 2.066, 4.235], [8.976, 0.283, 2.434], [3.266, 5.905, 10.75], [6.557, 6.724, 4.37], [2.082, 7.133, 2.889], [9.329, 1.301, 8.32], [5.638, 1.386, 9.92], [0.308, 9.582, 2.015], [5.647, 7.929, 7.84], [9.865, 7.152, 6.138], [2.495, 7.551, 8.946], [1.68, 1.597, 7.158], [7.937, 2.878, 4.081], [2.699, 1.517, 9.658], [8.768, 2.769, 10.654], [8.436, 8.994, 7.633], [0.401, 9.914, 4.786], [9.889, 3.343, 6.571], [0.328, 4.765, 10.724], [3.48, 3.553, 3.901], [7.298, 7.873, 1.72], [7.381, 6.373, 6.881], [4.285, 5.556, 2.386], [8.467, 5.519, 0.285]], "Ta": [[1.548, 8.363, 1.543], [4.59, 4.843, 0.693], [2.76, 5.507, 3.595], [5.662, 6.827, 6.222], [5.771, 2.983, 8.907], [8.967, 7.137, 7.809]]}}, "structure_relaxed_by_dft": {"cubic_cell_side_angstrom": 10.795, "positions_angstrom": {"Ge": [[0.326, 3.781, 1.277], [8.043, 3.941, 1.038], [2.744, 5.652, 6.731], [5.532, 1.91, 0.841], [4.11, 10.137, 2.336], [7.417, 6.894, 0.295], [10.405, 6.344, 4.695]], "Hf": [[2.333, 2.226, 2.737], [7.368, 0.898, 3.748], [8.834, 0.747, 0.477], [2.494, 3.062, 8.336], [0.647, 0.755, 8.937], [9.833, 9.494, 3.54], [3.687, 10.574, 9.902], [6.647, 9.507, 8.821], [0.808, 6.244, 9.49], [4.575, 2.916, 5.486], [1.493, 8.722, 7.506], [4.916, 10.563, 6.196], [4.37, 7.148, 9.343], [7.266, 4.797, 4.146], [1.687, 0.454, 5.55], [8.906, 0.055, 6.884], [9.89, 2.947, 4.709], [6.335, 8.484, 3.419], [9.468, 3.413, 8.518]], "O": [[10.054, 7.476, 3.43], [6.015, 1.438, 5.206], [2.902, 9.454, 0.809], [1.972, 9.976, 9.054], [5.68, 10.532, 3.266], [5.419, 8.651, 5.444], [1.704, 4.327, 2.299], [7.864, 9.619, 4.269], [4.681, 10.393, 8.16], [5.78, 6.199, 10.691], [7.392, 3.584, 8.266], [3.774, 6.132, 5.116], [10.675, 7.812, 8.535], [9.22, 5.021, 4.554], [7.781, 7.643, 9.541], [1.74, 7.043, 6.455], [9.139, 0.998, 5.12], [6.258, 3.58, 0.084], [0.551, 2.832, 9.043], [6.846, 4.601, 2.225], [4.144, 2.947, 1.375], [0.964, 2.148, 1.298], [4.47, 8.46, 2.652], [0.139, 10.33, 7.253], [5.047, 8.87, 10.097], [1.033, 5.294, 4.663], [6.998, 1.73, 1.781], [0.663, 7.414, 0.322], [1.867, 5.037, 8.252], [4.355, 5.973, 7.534], [4.237, 3.969, 9.48], [9.576, 3.713, 2.165], [10.488, 0.155, 10.529], [4.665, 2.353, 7.492], [3.591, 1.124, 5.305], [7.603, 10.412, 10.302], [2.849, 9.744, 6.306], [2.782, 0.272, 3.032], [9.73, 5.494, 8.548], [5.862, 4.498, 5.528], [6.871, 10.795, 7.167], [4.582, 0.387, 0.977], [2.98, 3.901, 6.432], [0.933, 2.058, 4.24], [8.966, 0.276, 2.43], [3.25, 5.904, 10.748], [6.562, 6.715, 4.368], [2.07, 7.12, 2.905], [9.326, 1.309, 8.324], [5.62, 1.37, 9.883], [0.335, 9.593, 2.03], [5.65, 7.91, 7.837], [9.856, 7.173, 6.131], [2.497, 7.545, 8.915], [1.694, 1.595, 7.17], [7.93, 2.877, 4.083], [2.694, 1.521, 9.67], [8.779, 2.759, 10.646], [8.434, 9.0, 7.629], [0.404, 9.872, 4.799], [9.905, 3.336, 6.578], [0.307, 4.759, 10.697], [3.454, 3.545, 3.896], [7.301, 7.873, 1.724], [7.379, 6.353, 6.874], [4.276, 5.552, 2.393], [8.462, 5.502, 0.303]], "Ta": [[1.562, 8.359, 1.552], [4.584, 4.838, 0.696], [2.751, 5.487, 3.597], [5.65, 6.81, 6.211], [5.764, 2.979, 8.876], [8.945, 7.137, 7.803]]}}, "run_times": ["melt and quench on the learned potential PET-MAD-S 1.6 (with VASP's single points, to correct its pressure), 6 runs (99 atoms): 6,702 to 9,359 s each on 4 vCPUs (AMD EPYC).", "r²SCAN+rVV10 relaxation in VASP, 6 runs (99 atoms): 515 to 2,202 s each on 16 vCPUs (AMD EPYC, Intel Xeon).", "r²SCAN response to a field in VASP, 4 runs (99 atoms): 994 to 2,669 s each on 16 vCPUs (AMD EPYC, Intel Xeon).", "r²SCAN+rVV10 force constants in VASP, 4 runs (99 atoms): 903 to 2,038 s each on 16 vCPUs (AMD EPYC, Intel Xeon).", "r²SCAN+rVV10 elastic constants in VASP, 6 runs (99 atoms): 2,076 to 3,115 s each on 16 vCPUs (AMD EPYC, Intel Xeon).", "HSE06 levels in VASP, 4 runs (99 atoms): 216 to 459 s each on 16 vCPUs (AMD EPYC).", "r²SCAN optical spectrum in VASP, 4 runs (99 atoms): 481 to 1,182 s each on 16 vCPUs (AMD EPYC, Intel Xeon)."]}